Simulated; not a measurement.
{"property": "capture of carriers at a defect's level", "host": "4H-SiC", "formula": "SiC", "space_group": "P6_3mc", "defect": "Sc on a site of Si next to Si on a site of C", "symbol": "Sc_Si–Si_C", "level": "(+2/+1)", "lies_on": "the hexagonal site of C and the quasi-cubic site of Si", "method": "Every value is calculated by DFT, and not measured, in our plane-wave PAW DFT code. Each is under its method's name: the screened hybrid HSE06; DD-r²SCAN, which is r²SCAN with a share of 1/ε∞ = 0.151 of unscreened exact exchange; the middle-range hybrid HISS; or plain r²SCAN, whose gap is too narrow. The cell has 160 sites, on r²SCAN's lattice, with a shifted 2×2×2 k-mesh and smooth cutoffs centred on 390 eV (HSE06, DD-r²SCAN, HISS and r²SCAN). Each charge's start came from a search of many sites, shapes and spins in r²SCAN and HSE06, on an earlier build. HSE06 relaxed those starts. To find two states that a downhill path joins, one charge's structure is then given the other charge and relaxed. Each method relaxed both states at those spins, and followed each along the line through the minima, with closed shells kept unpolarised. Lower electronic states were searched for at both minima's structures, and not at the other points. The points take a looser SCF tolerance than the default, which moved a test's energy by under 0.2 meV. Where the carrier leaves its orbital on the defect, the difference of the two curves is extended as a straight line. Levels have Kumagai and Oba's correction (Phys. Rev. B 89, 195205), and count from that method's own band edges. The ions beyond the cell are added, as a second vibration that a point charge displaces, to the relaxation energies, Huang–Rhys factors, light, barriers and cross-sections. Cross-sections follow Alkauskas, Yan and Van de Walle (Phys. Rev. B 90, 075202), on each method's anharmonic curves. All take HSE06's electron–phonon coupling with the bands within 26 meV of the edge, uncorrected for the cell's charge, and a point charge's Sommerfeld factor at HSE06's harmonic mean mass. That analysis is by our own code. There is no spin–orbit coupling, dispersion term, vibrational entropy or narrowing of the gap by vibrations.", "lab_check": {"result": "This kind missed most of the marks that were set before it was compared with measurements. Only its levels passed. The figures are HSE06's, mostly for Si, Ge and GaN, and no gate oxide or silicon nitride was checked.", "levels": "Passed in HSE06 and DD-r²SCAN, and missed in the other two. 55 of 57 were found, and missed by 0.13 eV on average (10% of the gap), and by up to 0.67. DD-r²SCAN's missed by 0.13, HISS's by 0.18 and r²SCAN's by 0.28. Differences within a host missed by 0.14 eV, which is 90% of their mean size, though those over 0.2 eV had the right sign in 93% of pairs. The only three in oxides (Ga₂O₃ and ZnO) were all about 0.4 eV too shallow (34 to 71% of their depth). HSE06's gaps of GaN and AlN are 8% too narrow, and the other hybrids' 5 to 16% too wide. Oxides' gaps may be further off.", "relaxation_energies": "Missed. 20 were too large by 0.17 eV on average (53% of the measured mean), as an offset and not a factor, and the other hybrids' were larger still. In GaN about 0.07 eV of that comes from how the measured ones are defined. Changes within a host were good to 28%, and those over 0.1 eV had the right sign in 96% of pairs. Ten phonon energies were 37% too low, largely as they leave out the ions beyond the cell.", "light": "Missed. All 16 energies were too low, by 0.45 eV on average (17%; DD-r²SCAN's missed by 12% and HISS's by 11%) and by up to 1.3 in ZnO, though changes over 0.2 eV within a host all had the right sign. Ten widths in GaN were within 11% on average, but their order was unreliable.", "cross_sections": "Missed badly. 30 of 44 got a value. The 16 that release under three times their relaxation energy were off by a median factor of 10, and by up to 10⁵. The other 14 were off by a median factor of about 6,000, and by up to 10¹⁰ or more, nearly all too low, as were all 7 at attractive centres.", "barriers": "Missed. The cross-sections' own had a value for only 11, which missed by 0.02 eV on average, or as much as their size. Of the 16 classical barriers on the curves, 8 were under 0.1 eV, and the rest were 0.12 to 2.3 eV. So a high barrier or a small cross-section here doesn't show that the real capture is slow."}, "known_error": "A random sample, of 69 levels of 25 defects, was repeated in HSE06 in a cell about twice as large, at one k-point. In gaps over 2 eV the levels moved by 0.3% of the gap on average, the relaxation energies by 1.5% of their mean and the barriers by 5% of theirs. In narrower gaps those were 1.3%, 7% and 27%, the last mostly in a few cases. Cross-sections typically moved under twofold, but at worst by over 10⁵ (in Ge). By the later, fuller set of those repeats, about one in nine distances between the minima, and one in seven Huang–Rhys factors, moved by 10% or more. Searching 26 crossings in all coordinates changed their barriers by about 20% of their mean, and lowered 5 by over 0.1 eV. In a small cell, VASP's HSE06 repeated 172 sums of the two relaxation energies to 0.3% of their mean in the wider gaps, and to 0.5% in the narrower. In one more it ended in another electronic state, and was 55% higher. A barrier that rests on an extended curve is rough. Searching 61 defects again, with three times the random moves, found a lower state at 7 of their 183 stable charges (4%).", "definitions": "Q is the mass-weighted distance along the straight line from the higher charge's minimum (x = 0) to the lower's (x = 1). A charge's relaxation energy is its energy at the other's structure above its own minimum. Its phonon energy is from the cell's curvature along Q about that minimum, and its Huang–Rhys factor counts the phonons in its relaxation. A barrier on the curves is the least classical energy at which the two states meet, with the carrier at its band's edge. Tunnelling or a crossing off the line can make a real activation energy far lower, and a repulsive centre's field adds to it. Marcus's is (released − λ)²/4λ, for the mean relaxation energy λ, where the two are within twofold. A capture is inverted if it releases more than the final charge's relaxation energy. Light's energies are vertical ones, between the level and that band's edge. They're given where they lie in the gap and both charges keep the carrier on the defect, and don't show that it glows. A width is at half height, for a Gaussian. It takes one vibration along the line for all those in the cell, and so is narrower than they would give wherever soft and stiff ones both take part. A cross-section is for direct capture by many phonons alone, into one final structure, and is the coefficient over √(3kT/m), with the density-of-states mass. It leaves out capture through excited or hydrogen-like states, other vibrations, Auger capture and light, so a real one can be far larger. The carrier is taken to be in its band, though many oxides trap holes by themselves. A host's atom between the sites, with an empty site beside it, has sometimes just swung aside by about 1 Å, with its bonds whole. A small v is a vacancy.", "notes_with_values_in_HSE06_unless_they_name_another_method": ["Some of these results are doubtful; see the notes after them."], "band_gap_eV": {"HSE06": 3.14, "DD-r²SCAN": 3.5, "HISS": 3.68, "r²SCAN": 2.61}, "level_above_valence_band_eV": {"HSE06": 0.23, "DD-r²SCAN": 0.37, "HISS": 0.39, "r²SCAN": -0.05}, "distance_between_the_minima_u½Å": {"HSE06": 2.1, "DD-r²SCAN": 2.09, "HISS": 2.26, "r²SCAN": 1.99}, "longest_move_of_an_atom_Å": {"HSE06": 0.26, "DD-r²SCAN": 0.26, "HISS": 0.28, "r²SCAN": 0.25}, "part_of_each_relaxation_energy_from_ions_beyond_the_cell_eV": 0.09, "states": [{"charge": 2, "net_spin_μB": 1, "structure_in_HSE06": "One Sc lies 0.35 Å from a 4-fold site of Si, with 4 C at 2.13 to 2.92 Å. One Si lies between the sites, with 2 C at 2.02 to 2.04 Å and 4 Si at 2.20 to 2.60 Å. A 4-fold site of C is empty, 1.55 Å from the Sc and 1.22 Å from the Si. Those two atoms are 2.76 Å apart.", "relaxation_is_a_rough_one_from_an_extended_curve_in": "r²SCAN", "relaxation_energy_eV": {"HSE06": 0.58, "DD-r²SCAN": 0.58, "HISS": 0.69, "r²SCAN": 0.46}, "phonon_energy_meV": {"HSE06": 38, "DD-r²SCAN": 38, "HISS": 39, "r²SCAN": 35}, "Huang_Rhys_factor": {"HSE06": 14.0, "DD-r²SCAN": 14.0, "HISS": 16.0, "r²SCAN": 11.0}}, {"charge": 1, "net_spin_μB": 0, "structure_in_HSE06": "One Sc lies on a 4-fold site of Si, with 3 C at 2.12 to 2.17 Å and 1 Si at 2.59 Å. One Si lies between the sites, with 2 C at 2.01 to 2.46 Å, 3 Si at 2.11 to 2.22 Å and 1 Sc at 2.59 Å. Those two atoms are 2.59 Å apart.", "relaxation_energy_eV": {"HSE06": 0.53, "DD-r²SCAN": 0.53, "HISS": 0.62, "r²SCAN": 0.46}, "phonon_energy_meV": {"HSE06": 34, "DD-r²SCAN": 34, "HISS": 36, "r²SCAN": 32}, "Huang_Rhys_factor": {"HSE06": 14.0, "DD-r²SCAN": 14.0, "HISS": 16.0, "r²SCAN": 12.0}}], "electron_capture": {"reaction": "Sc_Si–Si_C(+2) + e⁻ → Sc_Si–Si_C(+1)", "centre": "attractive", "energy_released_eV": {"HSE06": 2.91, "DD-r²SCAN": 3.13, "HISS": 3.29, "r²SCAN": 2.66}, "barrier_on_the_curves_eV": {"HSE06": "over 2.5", "DD-r²SCAN": "over 2.5", "HISS": "over 2.5", "r²SCAN": "over 2.5"}, "Marcus's_barrier_eV": {"HSE06": "over 2.5", "DD-r²SCAN": "over 2.5", "HISS": "over 2.5", "r²SCAN": "over 2.5"}, "emitted_light_eV": {"HSE06": 2.39, "DD-r²SCAN": 2.6, "HISS": 2.66, "r²SCAN": 2.2}, "its_width_at_0_K_eV": {"HSE06": 0.33, "DD-r²SCAN": 0.33, "HISS": 0.34, "r²SCAN": 0.32}, "doubts_on_the_cross_section": "In HSE06 the capture releases over three times its relaxation energy, where one vibration gives far too little, and other routes usually take over. An attractive centre often captures much faster through its hydrogen-like states.", "direct_multiphonon_cross_section_at_300_K_cm²": {"HSE06": "under 1e-24", "DD-r²SCAN": "under 1e-24", "HISS": "under 1e-24", "r²SCAN": "under 1e-24"}, "in_HSE06": {"coupling_eV_per_u½Å": 0.039, "coupling_taken_at": "Sc_Si–Si_C(+1)", "Sommerfeld_factor_at_300_K": 19.0}}, "hole_capture": {"reaction": "Sc_Si–Si_C(+1) + h⁺ → Sc_Si–Si_C(+2)", "centre": "repulsive", "energy_released_eV": {"HSE06": 0.23, "DD-r²SCAN": 0.37, "HISS": 0.39, "r²SCAN": -0.05}, "barrier_on_the_curves_eV": {"HSE06": 0.06, "DD-r²SCAN": 0.02, "HISS": 0.04}, "Marcus's_barrier_eV": {"HSE06": 0.05, "DD-r²SCAN": 0.02, "HISS": 0.03, "r²SCAN": 0.14}, "absorbed_light_that_frees_the_carrier_eV": {"HSE06": 0.75, "DD-r²SCAN": 0.9, "HISS": 1.02, "r²SCAN": 0.41}, "direct_multiphonon_cross_section_at_300_K_cm²": {"HSE06": 5.4e-18, "DD-r²SCAN": 2.7e-17, "HISS": 1.6e-17, "r²SCAN": 6.2e-20}, "its_range_among_the_hybrids_in_decades": 0.7, "in_HSE06": {"coupling_eV_per_u½Å": 0.038, "coupling_taken_at": "Sc_Si–Si_C(+2)", "Sommerfeld_factor_at_300_K": 0.0028, "coefficient_at_300_K_cm³_per_s": 4.9e-11, "cross_section_cm²": {"150 K": 4.3e-19, "450 K": 1.7e-17}, "its_activation_energy_near_300_K_eV": 0.08}}, "agreement_between_methods": {"the_level_lies": {"in the gap's lower half": "HSE06, DD-r²SCAN and HISS", "outside the gap": "r²SCAN"}, "the_lower_barrier_on_the_curves_is": {"the hole's": "HSE06, DD-r²SCAN, HISS and r²SCAN"}, "the_electron's_capture_is": {"inverted": "HSE06, DD-r²SCAN, HISS and r²SCAN"}, "the_hole's_capture_is": {"not inverted": "HSE06, DD-r²SCAN, HISS and r²SCAN"}, "range_of_λ_among_the_hybrids_as_percent_of_its_mean": 18}, "atoms_in_HSE06": {"orbital_that_takes_the_carrier": "By Löwdin's projections at x = 0.5 and one k-point, which can make like atoms differ, it has 13% on Si1 (mostly p), 12% on Si2 (mostly p), 12% on Si3 (mostly p), 10% on C2 (mostly p), 5% on C1 (mostly p) and 5% on C6 (mostly p), and 8% on the half of the atoms that is furthest from the defect.", "bonds_and_near_distances_that_change_most_Å_from_+2_to_+1": ["C2–Si1 2.037 → 2.464", "Sc1–Si1 2.764 → 2.592", "Si5–Si1 2.598 → 2.757", "Si6–C2 2.021 → 1.877", "Si3–Si1 2.202 → 2.106", "C1–Si3 1.950 → 2.026"], "columns": "atom | place at x = 0, in Å from the defect's middle | move to x = 1, in Å | moments at x = 0 and 1, in μB", "nearest_atoms": ["Sc1 | -0.01 1.39 0.36 | 0.00 0.05 0.02 | 0.06 0.00", "Si1 | 0.00 -1.29 -0.30 | 0.13 0.22 0.04 | 0.14 0.00", "C1 | 1.47 -2.67 -0.09 | -0.06 0.06 -0.01 | 0.06 0.00", "C2 | -1.47 -2.68 -0.10 | -0.13 -0.13 0.03 | 0.06 0.00", "C3 | 1.67 2.62 -0.11 | 0.01 0.00 -0.01 | 0.01 0.00", "C4 | -1.67 2.64 -0.11 | -0.02 0.01 -0.01 | 0.01 0.00", "C5 | 0.00 1.64 2.53 | 0.00 0.00 0.01 | 0.00 0.00", "Si2 | -1.88 -1.00 0.80 | 0.07 -0.08 -0.07 | 0.13 0.00", "Si3 | 1.88 -1.00 0.81 | 0.05 0.11 0.01 | 0.13 0.00", "Si4 | 0.00 -0.18 -2.27 | 0.01 0.04 -0.01 | 0.01 0.00", "Si5 | 0.00 -3.72 0.62 | -0.06 0.04 -0.03 | 0.01 0.00", "C6 | 3.16 -0.06 -0.07 | 0.09 0.01 0.00 | 0.05 0.00", "Si6 | -3.11 -3.65 0.58 | -0.02 -0.04 -0.01 | 0.02 0.00"]}, "curves_in_HSE06": {"columns": "x | Q in u½Å | the cell's energy in eV above its own minimum, of Sc_Si–Si_C(+2) | of Sc_Si–Si_C(+1). Brackets mark a point that the curve leaves out, as one charge's electrons are changing their state there or before it, and a dash one that wasn't obtained.", "points": ["-1.21 | -2.55 | 2.677 | 3.859", "-0.99 | -2.07 | 1.467 | 2.541", "-0.73 | -1.53 | 0.656 | 1.595", "-0.48 | -1.01 | 0.239 | 1.030", "0.00 | 0.00 | 0.000 | 0.437", "0.25 | 0.52 | 0.040 | 0.258", "0.50 | 1.05 | 0.143 | 0.125", "0.75 | 1.57 | 0.294 | 0.034", "1.00 | 2.10 | 0.488 | 0.000", "1.52 | 3.18 | (0.940) | 0.194", "1.89 | 3.96 | – | 0.633", "2.27 | 4.77 | – | 1.423", "2.66 | 5.58 | – | 2.621"]}, "host_crystal": {"primitive_cell_Å": ["3.0779 0.0000 0.0000", "-1.5390 2.6655 0.0000", "0.0000 0.0000 10.0772"], "supercell_matrix": [[0, 4, 0], [2, -1, -1], [-5, -2, 0]], "nearest_image_Å": 12.3, "means_over_directions_in_r²SCAN": {"optical_permittivity": 6.64, "static_permittivity": 10.0, "mean_longitudinal_optical_phonon_meV": 121}, "masses_of_one_band_and_valley_in_HSE06": {"electron": {"density_of_states": 0.35, "harmonic_mean": 0.34}, "hole": {"density_of_states": 1.6, "harmonic_mean": 0.68}}}, "notes_on_the_results": {"notes_with_values_in_HSE06_unless_they_name_another_method": ["This Sc_Si–Si_C(+2) lies 0.56 eV above the lowest that was found at that charge, which lies on the quasi-cubic site of C and the quasi-cubic site of Si and is no longer the defect as it's named. The level between the two charges' lowest states, which needs a change of site, is at 0.78 eV from the valence band's edge.", "Sc_Si–Si_C(+2) is never the lowest charge if another defect of the same atoms counts at +3 (a negative U), by at least 0.12 eV: +3 and +1 are equal at 0.90 eV from the valence band's edge, though their lowest states and its own aren't all on one kind of site.", "In r²SCAN the level lies outside the gap, so one of the two charges would give up its carrier to a band."]}, "run_times": ["HSE06 relaxation and search for lower electronic states in our DFT code, 4 runs (160 atoms): 25 to 32 s each on one H100.", "HSE06 in our DFT code: both charges' relaxations, the points of both curves, and the searches for lower electronic states (160 atoms): 147 s on one H100.", "HSE06 relaxation of the perfect supercell, and band edges in the primitive cell, in our DFT code (160 atoms): 12 s on one H200.", "HSE06 electron–phonon couplings with the band edges in our DFT code (160 atoms): 115 s on one H100.", "DD-r²SCAN in our DFT code: both charges' relaxations, the points of both curves, and the searches for lower electronic states (160 atoms): 211 s on one H100.", "DD-r²SCAN relaxation of the perfect supercell, and band edges in the primitive cell, in our DFT code (160 atoms): 15 s on one H100.", "HISS in our DFT code: both charges' relaxations, the points of both curves, and the searches for lower electronic states (160 atoms): 212 s on one H100.", "HISS relaxation of the perfect supercell, and band edges in the primitive cell, in our DFT code (160 atoms): 33 s on one H200.", "r²SCAN in our DFT code: both charges' relaxations, the points of both curves, and the searches for lower electronic states (160 atoms): 923 s on 32 vCPUs (AMD EPYC 9755).", "r²SCAN relaxation of the perfect supercell, and band edges in the primitive cell, in our DFT code (160 atoms): 17 s on 32 vCPUs (AMD EPYC)."]}